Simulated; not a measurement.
{"formula": "BaZnOS", "space_group": "Cmcm", "property": "relaxed structure and ground state", "method": {"name": "rVV10", "program": "VASP 6.6.1", "in_general": "The crystal is relaxed with density functional theory in VASP, a plane-wave PAW code, using rVV10, a nonlocal van der Waals functional, with spin. DFT starts from a learned potential's guess (PET-MAD or PET-OMat) where that lies near the starting structure, and from the starting structure too where the guess goes far. A few collinear magnetic orders are tried wherever a moment survives, and the relaxation keeps the starting symmetry unless such an order lowers it. All this is at 0 K, for perfectly ordered crystals, without zero-point energy, spin–orbit coupling or a Hubbard U. VASP gives the energies, forces and stresses, and our own optimiser moves the atoms and the cell, with the stress corrected for the finite cutoff."}, "structure": {"cell": {"a": 3.971, "b": 13.05, "c": 6.169}, "sites": [["Ba", "4c", 0, 0.3931, 0.25], ["Zn", "4c", 0, 0.0998, 0.25], ["O", "4a", 0, 0, 0], ["S", "4c", 0, 0.6956, 0.25]], "relaxed_in": "rVV10", "starting_structure": "a measured one from the Crystallography Open Database", "before_relaxation": {"space_group": "Cmcm", "cell": {"a": 3.962, "b": 12.854, "c": 6.117}, "sites": [["Ba", "4c", 0, 0.3921, 0.25], ["Zn", "4c", 0, 0.0978, 0.25], ["O", "4a", 0, 0, 0], ["S", "4c", 0, 0.6939, 0.25]]}}, "values": {"volume_Å3_per_atom": 19.98, "density_g_per_cm3": 5.21, "formation_energy_eV_per_atom": -1.949, "band_gap_eV": 2.12, "least_direct_gap_eV": 2.12, "magnetic_order": "none"}, "measured": ["Measured at 240 K: a = 3.962 Å, b = 12.854 Å and c = 6.117 Å (Broadley et al., Inorganic Chemistry, 2005; COD 4310117). The relaxed volume is 2.6% larger. In the measured cell, the relaxed fractional coordinates put every atom within 0.03 Å of its measured place."], "notes_on_the_results": {"notes": ["Relaxed BaZnOS: space group Cmcm, 8 atoms in the primitive cell, 19.98 Å³ per atom, 5.21 g/cm³", "Neighbours: Ba has 4 O at 2.88 Å and 4 S (2 at 3.25 and 2 at 3.29 Å) [1 more S at 3.95 Å]. Zn has 2 O at 2.02 Å (100° apart) and 2 S at 2.35 Å [ZnO₂S₂ tetrahedron, angles 100 to 116°]. O has 2 Zn at 2.02 Å (180° apart) and 4 Ba at 2.88 Å. S has 2 Zn at 2.35 Å (116° apart) and 4 Ba (2 at 3.25 and 2 at 3.29 Å). The shortest Ba–Zn distance is 3.35 Å, Ba–Ba 3.97 Å and Zn–Zn 3.97 Å.", "Formation energy: −1.949 eV per atom, from bcc Ba (space group Im-3m), hcp Zn (space group P6_3/mmc), O₂ molecules and orthorhombic S₈ (space group Fddd).", "Magnetism: no moments survive from a start with parallel spins.", "Band gap (rVV10): 2.12 eV, direct, at Γ."]}, "run_times": {"this_calculation": ["VASP, rVV10 single point, 2 runs (8 atoms): 35 s (36 k-points, spin-polarised, light settings) and 70 s (144 k-points) on 16 vCPUs.", "The learned potential PET-OMat, finite-difference Hessian to precondition DFT's relaxation (8 atoms): 9 s on 4 vCPUs (AMD EPYC).", "VASP, rVV10 relaxation (8 atoms, 36 k-points, 3 steps): 87 s on 16 vCPUs (AMD EPYC).", "VASP, rVV10 single point with band energies (8 atoms, 72 k-points, bands at 87 k-points): 95 s on 16 vCPUs (Intel Xeon).", "Together these used 77 vCPU-minutes."]}}